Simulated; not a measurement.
{"formula": "Y2PdAu", "space_group": "P4/mmm", "property": "Bader charges", "method": {"name": "r²SCAN, with Bader's analysis of the density", "program": "our DFT code", "known_error": "In our tests on over 100 crystals, our DFT code's and VASP's mean charges of an element differed by 0.01 e in the median, and by about 0.3 e at most, in perchlorates, where our DFT code's match a calculation with all the electrons."}, "notes": ["A Bader charge is not an oxidation state: in a salt it's usually smaller, and in an alloy it also counts how the atoms share the space.", "Our own script averages the atoms' charges, and gives any maximum of the density on a bond between two like atoms of a non-metal or metalloid to those atoms.", "Electrons between the atoms, as in an electride, count as an atom's unless the density has a maximum there.", "The values leave out spin–orbit coupling."], "caution": "The crystal's structure or ground state is in some doubt; see the notes after the results.", "values": {"mean_charges_e": {"Y": 1.69, "Pd": -1.61, "Au": -1.78}, "mean_basin_volumes_Å3": {"Y": 15.6, "Pd": 27.9, "Au": 30.0}}, "structure": {"cell": {"a": 5.003, "c": 3.556}, "sites": [["Y", "2e", 0, 0.5, 0.5], ["Pd", "1a", 0, 0, 0], ["Au", "1c", 0.5, 0.5, 0]], "relaxed_in": "r²SCAN", "starting_structure": "a calculated one from the Alexandria database"}, "ground_state": {"method": "r²SCAN", "program": "our DFT code", "energy_above_hull_meV_per_atom": 48, "magnetic_order": "none"}, "notes_on_the_results": {"notes": ["The remaining notes are on the crystal's structure and ground state.", "The crystal lies 48 meV per atom above another structure of this formula, one from Alexandria in space group P2_1/m."]}, "run_times": {"this_property": ["Our DFT code, r²SCAN single point with Bader charges (4 atoms, 2,420 k-points): 24 s on 4 vCPUs (Intel Xeon)."]}}